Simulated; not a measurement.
{"formula": "ZrSiO4", "space_group": "I4_1/amd", "property": "the elastic constants, and the bulk, shear and Young's moduli, in a hybrid", "method": {"name": "small strains in a hybrid, starting from the crystal as relaxed in B3LYP", "program": "dft", "run_in": "B3LYP", "as_run": ["The DFT code strained the relaxed crystal in B3LYP. Its stresses are corrected for a coarse k-mesh by runs of r²SCAN."], "in_general": "The crystal is strained slightly along each independent direction, in the hybrid that relaxed it and its own magnetic order. Each cell's atoms are relaxed on a coarse k-mesh, and r²SCAN's change of stress on a fine one corrects for that, except in a magnetic or correlated insulator, or where a strain nearly closes r²SCAN's gap. The moduli are Hill's means at 0 K. The DFT code relaxes the crystal and each strained cell's atoms, and gives the stresses. Our own scripts combine them and fit the constants."}, "notes": ["The DFT code strained the relaxed crystal in B3LYP. Its stresses are corrected for a coarse k-mesh by runs of r²SCAN."], "structure": {"origin_choice": 2, "cell": {"a": 6.658, "c": 6.013}, "sites": [["Zr", "4a", 0, 0.75, 0.125], ["Si", "4b", 0, 0.25, 0.375], ["O", "16h", 0, 0.0666, 0.1961]], "relaxed_in": "B3LYP", "starting_structure": "a measured one from the Crystallography Open Database"}, "values": {"bulk_modulus_in_GPa": 217, "shear_modulus_in_GPa": 105, "Young's_modulus_in_GPa": 271}, "notes_on_the_results": {"notes": ["Elastic constants in GPa (atoms relaxed under strains of about 1%, x along a and y in the plane of a and b): C₁₁ = 397, C₁₂ = 59.5, C₁₃ = 150, C₃₃ = 471, C₄₄ = 108, C₆₆ = 50.7.", "A polycrystal, by Hill's mean: bulk modulus 217 GPa, shear modulus 105 GPa, Young's modulus 271 GPa, Poisson's ratio 0.29.", "Held at the hybrid's lattice and not its own, and with its atoms relaxed, r²SCAN gives a bulk modulus of 211 GPa and a shear modulus of 103 GPa."]}, "run_times": {"this_calculation": ["r²SCAN relaxation in a fixed cell for the elastic constants, 3 runs (12 atoms, 144 k-points): from 12 s (4 steps) to 21 s (5 steps) on 4 vCPUs (AMD EPYC), summing to 51 s.", "r²SCAN relaxation in a fixed cell for the elastic constants, 2 runs (12 atoms, 144 k-points, 6 steps): 14 to 16 s each on 16 vCPUs.", "B3LYP relaxation in a fixed cell for the elastic constants, 4 runs (12 atoms, 3×3×3 k-mesh): from 15 s (3 steps) to 48 s (5 steps) on 16 vCPUs (AMD EPYC), summing to 1.9 min.", "r²SCAN single point for the elastic constants, 8 runs (12 atoms): from 2 s (3×3×3 k-mesh) to 5 s (144 k-points) on 4 vCPUs, summing to 29 s.", "Together these used 44 vCPU-minutes."]}}